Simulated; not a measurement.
{"material": "amorphous C₅₆B₃₅N₉ at 2.720 g/cm³", "nominal_atomic_percent": {"B": 35.0, "C": 56.0, "N": 9.0}, "how_its_cells_were_made": "Learned potentials (NEPs) cooled 6 melts of about 100 atoms (starting temperature 4500 to 4800 K) at 9.8 to 10 K/ps, at the stated density. Of several coolings of each, the amorphous one of lowest energy was annealed by the learned potential PET-MAD. The amorphous ones were 6 from NEP89. VASP, in r²SCAN+rVV10 without spin, then relaxed each glass's atoms at 0 K. Springs hindered gas molecules from forming while it was hot. The density is an input. So fast a quench leaves far more dangling bonds than a real film has, and the composition may really crystallise or unmix.", "cell": "Number 4 of 6. One cell's values scatter about the glass's.", "atoms_in_the_cell": {"B": 35, "C": 56, "N": 9}, "structure": {"method": "A learned potential's quench, last relaxed in r²SCAN+rVV10 by our DFT code.", "cubic_cell_side_angstrom": 8.957, "positions_angstrom": {"B": [[4.49, 0.36, 6.0], [8.65, 6.79, 0.44], [7.61, 1.36, 1.53], [0.2, 5.27, 5.08], [3.93, 2.93, 3.19], [2.47, 5.81, 6.56], [8.68, 8.66, 7.62], [6.94, 8.57, 5.8], [3.84, 0.67, 8.49], [1.58, 0.49, 1.9], [0.9, 2.69, 5.27], [4.03, 7.75, 1.43], [0.33, 6.5, 7.09], [5.42, 2.5, 7.34], [5.89, 3.04, 1.52], [6.56, 6.64, 0.57], [7.75, 1.28, 5.44], [5.41, 5.16, 4.4], [8.44, 7.73, 5.03], [2.05, 6.37, 8.9], [3.05, 3.07, 0.13], [4.45, 1.19, 1.71], [8.29, 4.31, 0.58], [2.26, 8.63, 4.38], [7.3, 5.19, 2.46], [6.27, 6.26, 5.93], [5.05, 4.83, 8.38], [1.26, 7.22, 2.39], [8.1, 2.74, 8.3], [5.65, 1.57, 3.83], [5.06, 5.16, 2.24], [4.27, 8.75, 3.69], [1.66, 2.9, 7.92], [1.68, 4.22, 4.86], [0.74, 4.21, 7.42]], "C": [[3.0, 4.73, 5.5], [7.3, 3.0, 4.06], [1.04, 7.3, 0.9], [4.21, 1.46, 7.17], [2.47, 2.53, 2.99], [7.12, 2.35, 6.27], [3.76, 7.88, 5.81], [3.78, 4.39, 0.32], [6.92, 3.46, 5.42], [5.64, 6.27, 8.37], [5.06, 3.96, 6.8], [5.17, 4.2, 0.89], [8.45, 0.01, 6.11], [1.38, 2.79, 0.7], [7.77, 3.69, 2.83], [8.94, 8.88, 3.82], [3.2, 6.34, 3.49], [3.01, 5.44, 1.03], [6.83, 1.99, 7.71], [0.32, 0.8, 5.02], [7.18, 1.52, 3.98], [3.87, 6.3, 2.01], [6.8, 8.05, 1.2], [1.3, 8.55, 3.16], [1.75, 0.71, 5.39], [0.77, 5.03, 3.72], [6.9, 0.35, 0.54], [1.09, 8.77, 0.65], [1.88, 5.03, 1.74], [2.01, 1.92, 6.01], [0.35, 3.82, 2.89], [1.71, 5.86, 2.95], [6.64, 7.22, 3.49], [3.12, 7.14, 6.77], [0.83, 4.05, 1.44], [5.92, 7.05, 7.25], [3.47, 1.69, 0.65], [2.2, 1.89, 1.66], [3.71, 3.76, 6.35], [6.8, 7.36, 4.9], [3.46, 7.65, 4.35], [6.07, 4.64, 5.78], [1.36, 2.99, 3.71], [0.53, 0.54, 8.63], [6.22, 5.87, 3.24], [3.1, 2.46, 6.81], [6.69, 0.52, 8.11], [3.09, 7.31, 8.17], [7.45, 2.93, 1.5], [3.84, 8.17, 8.93], [0.53, 1.99, 8.6], [3.82, 5.29, 4.35], [6.24, 8.47, 7.15], [7.02, 8.19, 2.58], [7.76, 0.54, 2.94], [4.39, 4.26, 3.5]], "N": [[4.3, 8.86, 2.28], [8.48, 7.23, 7.99], [8.35, 4.15, 8.1], [7.72, 5.71, 1.09], [4.77, 0.8, 4.61], [1.42, 5.61, 7.6], [0.23, 6.57, 5.65], [5.12, 2.17, 2.55], [0.48, 4.03, 5.87]]}}, "density": {"method": "It's an input.", "g_per_cm3": 2.72}, "pressure": {"method": "The static pressure at that density, in r²SCAN+rVV10 by our DFT code.", "known_error": "It was within 1.5 GPa of VASP's in 19 films. It depends on the quench, and isn't a prediction of a deposited film's stress.", "gpa": 9.0}, "thermal_conductivity": {"method": "Calculated by the harmonic theory of Allen and Feldman, in r²SCAN+rVV10 without spin, by our plane-wave PAW DFT code. That relaxed the cell's atoms again at its volume, to 0.003 eV/Å, and found its force constants by perturbation theory, at 500 eV and the k-point (¼, ¼, ¼). They were interpolated to 4×4×4 wavevectors. The long-ranged forces of the Born charges are left out in this cell, where the filled and empty levels at that k-point, which may be a defect's, lie within 0.5 eV, and the levels there are smeared by 0.05 eV. A mode's diffusivity sums its couplings to the others by the heat flux, and we gave that sum's delta function a Gaussian's standard deviation of 2.5 meV, which is four spacings of the lower half of the modes. The modes have Bose–Einstein statistics, and the structure is frozen at every temperature. Anharmonicity, the long free paths of sound waves, any electrons' heat and a film's interfaces are left out.", "known_error": "It failed its check, and can read far too low. For 17 films of silicon nitride, silicon and carbon at room temperature, it gave a median 0.7 of the measured value, and 0.4 to 1.0 for eight in ten. It told them apart no better than one constant does. Hydrogenated silicon came out at a third of the measured value, and a bulk diamond-like carbon at under a tenth. Three carbon films read 0.8 to 1.5 at room temperature, and 0.4 to 0.9 at 100 K.", "cautions": ["Some of these results are doubtful; see the notes after them."], "at_300_k_w_per_m_k": 1.9, "along_x_y_and_z_at_300_k_w_per_m_k": [1.3, 2.22, 2.19], "by_temperature_w_per_m_k": {"100 K": 0.461, "150 K": 0.866, "200 K": 1.26, "250 K": 1.61, "300 K": 1.9, "400 K": 2.32, "500 K": 2.59, "600 K": 2.77}, "notes_on_the_results": {"cautions": ["In this cell, halving or doubling the Gaussian changes the value at 100 K by 24%."]}}, "run_times": ["r²SCAN+rVV10 relaxation, perturbation theory and Allen–Feldman sums in our DFT code (100 atoms): 304 s on 16 vCPUs (AMD EPYC)."]}